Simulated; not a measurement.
{"formula": "Ag2ZnGeS4", "space_group": "I-4", "property": "point defect", "of": {"defect": "Zn vacancy"}, "method": {"name": "HSE06 supercell at one k-point, with the atoms held where r²SCAN left them after a search in PBEsol, and corrected for its size", "program": "VASP 6.6.1, with our DFT code for the band gap and the permittivities, and pydefect 0.10.1 for the correction", "known_error": "This sort of defect wasn't checked systematically, but donors' levels deeper than 0.1 eV were 0.3 eV from measured ones on average, and anion vacancies' 0.5 eV."}, "notes": ["Charges from +2 to −2 were calculated, in a supercell of 48 atoms whose images lie 10.5 Å apart. There, at one mean-value k-point, away from Γ, VASP relaxed 27 defect structures with PBEsol, and then, with r²SCAN, the best at each charge that the defect held. A relaxation stops, often at its first step in the second functional, once it is predicted to gain under 4 meV more in the first or 8 meV in the second, and that gain is counted. One that runs out of steps may have up to 50 meV left. The size correction (after Kumagai and Oba) uses a static permittivity of 9.1 to 9.2 by axis.", "Only the nearest neighbours are listed, so longer bonds may be left out.", "The remaining notes are on the crystal's structure and ground state.", "r²SCAN puts Cu's and Ag's filled d levels too high, so such a compound's gap is typically 0.6 to 1.1 eV too narrow, and can close."], "caution": "Some of these results are doubtful; see the notes after them.", "structure": {"cell": {"a": 5.743, "c": 10.414}, "sites": [["Ag", "2a", 0, 0, 0], ["Ag", "2c", 0, 0.5, 0.25], ["Zn", "2b", 0, 0, 0.5], ["Ge", "2d", 0, 0.5, 0.75], ["S", "8g", 0.2101, 0.2598, 0.6275]], "relaxed_in": "r²SCAN", "starting_structure": "a calculated one from the Materials Project"}, "values": {"host_band_gap_eV": 2.16, "stable_charges": [2, 0, -2], "further_charges_may_be_stable": true, "transition_levels": [{"charges": "+2/0", "above_valence_band_eV": 0.27, "below_conduction_band_eV": 1.89}, {"charges": "0/-2", "above_valence_band_eV": 0.77, "below_conduction_band_eV": 1.39}]}, "ground_state": {"method": "r²SCAN", "program": "our DFT code", "energy_above_hull_meV_per_atom": 0, "magnetic_order": "none"}, "notes_on_the_results": {"notes": ["VASP then ran HSE06 on five of the defect's structures and on the perfect cell, with the atoms held. Those are the states that were stable in r²SCAN or might become so, and the hybrid hasn't tested any other charge. The valence-band top is the perfect cell's highest level, moved by r²SCAN's step from its k-point to the true top, and the gap of 2.2 eV is HSE06's by our DFT code.", "As the Fermi level rises through the gap, the defect's charge goes from +2 to 0, then −2. (+2/0) lies 0.27 eV above the valence-band top and 1.89 eV below the conduction-band bottom. It takes more than one electron at once (negative U), and there the charge +1 lies 0.57 eV higher. (0/−2) lies 0.77 eV above the valence-band top and 1.39 eV below the conduction-band bottom. It takes more than one electron at once, but there the charge −1 lies 0.03 eV higher, so near that a negative U isn't shown.", "Counting from the valence-band top, the study from r²SCAN's energies, in the same gap, has (+2/0) at 0.23 eV; (0/−1) at 0.31 eV; (−1/−2) at 0.99 eV.", "At a charge of −2, its 4 nearest S (at first 2.33 Å away) move about 0.15 Å inwards. At a charge of 0, its 4 nearest S (at first 2.33 Å away) move by 0.1 to 0.6 Å inwards, and two S have formed a bond of 2.09 Å. At a charge of +2, one S atom nearby moves 2.1 Å, into the empty site, and then has 2 S at 2.03 to 2.15 Å.", "At a charge of +2, HSE06 leaves a force of 0.7 eV/Å, net of any in the perfect cell, on an atom, so that state might gain up to some tenths of an eV by relaxing.", "At a charge of +1 and 0 at least one starting structure didn't settle, or rearranged the whole cell, and is left out. At a charge of 0 or above, the vacancy's holes can bond the anions around it in many ways. So further starting structures brought those anions together, or moved one towards the empty site. The most promising new structures, if any, were also relaxed in r²SCAN, and count where it finds them clearly lower. A still lower one isn't ruled out. That near the valence-band top, and at so high a charge, (+2/0) may not lie in the gap at all, given the error of the correction for the cell's size.", "The study in r²SCAN has these doubts, which the hybrid hasn't tested. With the Fermi level at the valence-band top, Ge on Zn's site and a distant vacancy of Ge together cost 0.6 eV less, so there this vacancy may turn into such a pair."]}, "run_times": {"this_property": ["Our DFT code, r²SCAN single point (8 atoms, 4×4×4 k-mesh): 9 s on 4 vCPUs (Intel Xeon Platinum 8375C).", "Our DFT code, HSE06 single point with band energies (8 atoms, 5×5×5 k-mesh, bands at 2 k-points): 73 s on 16 vCPUs (AMD EPYC).", "Our DFT code, r²SCAN single point with band energies (8 atoms, 5×5×5 k-mesh, bands at 4 k-points): 8 s on 4 vCPUs (AMD EPYC).", "Our DFT code, r²SCAN DFPT Γ-point phonons, permittivity and Born charges with their ground state (8 atoms, 128 k-points, further k-points of its own for the field's response): 2.9 min on 4 vCPUs (Intel Xeon Platinum 8375C).", "pydefect, finite-size charge corrections, 31 runs: 1 to 3 s each on 4 vCPUs, summing to 66 s.", "Its runs, timed or not, include those on the perfect crystal, and the semilocal search for the defect's structures."]}}